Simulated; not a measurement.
{"formula": "Ni2RhPt", "space_group": "I4/mmm", "property": "magnetic ground state among collinear orders", "method": {"name": "r²SCAN", "program": "dft", "known_error": "On metals of V to Ni other than oxides and halides in our tests, it told rightly whether a magnet has a net moment or is an antiferromagnet in 82 of 96, made strong magnets' net moments 14% too large on average, and gave moments to 13 of 22 that have no magnetic order. Its competing phases and elements may have used any of our builds. Put on one zero, their energies agreed within 0.13 meV per atom in nine of ten, but about one magnetic run in fifty ended in another state."}, "notes": ["The moments are spins alone, and a site's is that within a sphere whose radius is about 0.4 of its atom's shortest bond.", "The values with spin–orbit coupling rest on a further run, with no atom moved and the spins started along c. All the others leave it out.", "Moments that are too large can reverse the polarisation's sign, as they do in iron.", "In our tests r²SCAN made most magnetic metals' net moments too large, a few by over half. A weak moment can be several times too large, and even a large one may not be real.", "The magnetic orders were compared without spin–orbit coupling, which is strong on Rh, and can change which is lowest."], "caution": "Some of these results are doubtful; see the notes after them.", "structure": {"cell": {"a": 3.773, "c": 7.177}, "sites": [["Ni", "4d", 0, 0.5, 0.25], ["Rh", "2a", 0, 0, 0], ["Pt", "2b", 0, 0, 0.5]], "relaxed_in": "r²SCAN", "starting_structure": "a calculated one from the Alexandria database"}, "values": {"magnetic_order": "ferromagnetic", "kind_of_order_is_decided_in_this_method": true, "net_moment_μB_per_formula_unit": 3.08, "magnetisation_T": 0.7, "site_moments_μB": {"Ni": 0.98, "Rh": 0.88, "Pt": 0.41}, "spin_polarisation_at_fermi_level_percent": -65, "with_spin_orbit": {"sizes_of_spin_moments_μB": {"Ni": 0.96, "Rh": 0.85, "Pt": 0.4}, "net_spin_moment_μB_per_formula_unit": 3.0}, "without_it_on_the_same_k_points": {"sizes_of_spin_moments_μB": {"Ni": 0.98, "Rh": 0.88, "Pt": 0.41}, "net_spin_moment_μB_per_formula_unit": 3.08}, "list_of_orders": [{"order": "parallel spins", "energy_meV_per_magnetic_atom": 0}, {"order": "spins opposed in all of the Ni–Ni pairs at 2.67 Å and all at 3.58 Å (no moment on Rh and no moment on Pt)", "energy_meV_per_magnetic_atom": 23}, {"order": "spins opposed in none of the Ni–Ni pairs at 2.67 Å and all at 3.58 Å (no moment on Rh and no moment on Pt)", "energy_meV_per_magnetic_atom": 36}]}, "ground_state": {"method": "r²SCAN", "program": "dft", "energy_above_hull_meV_per_atom": 23}, "notes_on_the_results": {"notes": ["By their coarse meshes of k-points, the list's energies can be several meV off.", "The polarisation is averaged over about 0.1 eV, and is negative since it favours the minority spin.", "This is the lowest state found from 15 collinear starts. The list's distances and energies, per Ni or Rh atom, are from rougher runs with fewer k-points, on the structure relaxed from parallel spins. With the two compared states relaxed and with the full k-points, the best other state lies 21 meV per Ni or Rh atom higher. The list leaves out further states, from +45 up."]}}